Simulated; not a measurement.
{"formula": "Sc2Ir6C", "space_group": "Fm-3m", "property": "Mössbauer parameters", "of": {"nucleus": "193Ir"}, "method": {"name": "r²SCAN", "program": "dft", "known_error": "These runs use's own PAW data, which differ from the ground state's."}, "notes": ["Spin–orbit coupling is left out, which can move the gradients at and beside Ir. In our tests it moved some heavy elements' by next to nothing, and Bi's in Bi₂Se₃ by over half."], "structure": {"cell": {"a": 7.982}, "sites": [["Sc", "8c", 0.25, 0.25, 0.25], ["Ir", "24e", 0.2566, 0, 0], ["C", "4a", 0, 0, 0]], "relaxed_in": "r²SCAN", "starting_structure": "a calculated one, made by putting other elements into a structure from the Materials Project or the Crystallography Open Database and relaxing it with the learned potential PET-OMat"}, "values": {"sites": {"Ir": {"isomer_shift_mm_per_s": 0.13, "quadrupole_splitting_mm_per_s": -0.55, "Vzz_1e21_V_per_m2": -3.57, "asymmetry": 0, "Vzz_axis": "along ⟨100⟩ (towards a neighbouring C)"}}}, "ground_state": {"method": "r²SCAN", "program": "dft", "energy_above_hull_meV_per_atom": 0, "magnetic_order": "none"}, "notes_on_the_results": {"notes": ["The parameters are for atoms at rest. Velocities are for the γ ray of 73 keV. The splitting has the sign of eQVzz, for the ground level's tabulated quadrupole moment Q of +751 mb (Stone, IAEA, INDC(NDS)-0833, 2021).", "By Löwdin's projections in the DFT code, Ir's d orbitals hold 7.93 electrons, and dxy + dx²−y² − (dxz + dyz)/2 − dz² is +0.35, with z along the axis of Vzz. These counts move charge from anions to cations, so they compare only between sites with like neighbours, and to about 0.03 electron. A positive imbalance makes Vzz more positive, but uneven p orbitals, which aren't counted, often outweigh it.", "The isomer shift is against Ir metal, from the density at the nucleus by a straight line that is fitted to the measured shifts of 7 sites. So few sites make the known error itself unsure, and five of them are complex ions, which we calculated in salts of our own choice."]}, "run_times": {"this_property": ["r²SCAN single point with electric field gradients (9 atoms, 15×15×15 k-mesh): 21 s on 4 vCPUs (Intel Xeon).", "r²SCAN single point with electric field gradients on a coarser k-mesh as a check (9 atoms, 11×11×11 k-mesh): 9 s on 4 vCPUs (AMD EPYC).", "r²SCAN single point (9 atoms, 9×9×9 k-mesh): 10 s on 4 vCPUs (AMD EPYC).", "Together these used 2.7 vCPU-minutes."]}}